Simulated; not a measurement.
{"formula": "Ru2Al3", "space_group": "I4/mmm", "property": "phonon-limited electrical resistivity", "method": {"name": "Harmonic phonons and their coupling to the electrons by linear response in r²SCAN, without spin–orbit coupling, and then the Boltzmann equation, whose result our own script scales to the converged plasma energy", "program": "dft", "known_error": "In our tests it gave 0.35 to 1.6 times the measured resistivities of 37 compounds, and typically 0.85 times."}, "notes": ["The mesh of phonons stands for a supercell 13 Å wide. The electrons' smearing of 0.4 eV, with which the phonons were calculated, can hide a weak charge-density wave. For the sums over the Fermi surface, the phonons and their coupling were interpolated onto a much denser mesh.", "The resistivity that is given without an axis is the inverse of the conductivity's mean over directions, the mean free path is a mean too, and the plasma energy a root mean square.", "In our tests on 20 superconductors, λ in r²SCAN was typically 1.5 times the value inferred from experiment."], "caution": "Some of these results are doubtful; see the notes after them.", "structure": {"cell": {"a": 3.076, "c": 14.285}, "sites": [["Ru", "4e", 0, 0, 0.3942], ["Al", "2a", 0, 0, 0], ["Al", "4e", 0, 0, 0.1938]], "relaxed_in": "r²SCAN", "starting_structure": "a calculated one from the Materials Project"}, "values": {"resistivity_300K_microohm_cm": 8.4, "resistivity_by_axis_300K_microohm_cm": {"a": 6.4, "c": 21}, "resistivity_rise_300K_percent_per_K": 0.4, "resistivity_77K_microohm_cm": 0.91, "resistivity_of_8nm_wire_along_best_of_three_axes_300K_microohm_cm": 15, "current_weighted_mean_free_path_300K_nm": 22, "drude_lifetime_300K_fs": 30, "electronic_thermal_conductivity_by_wiedemann_franz_300K_W_per_m_K": 87, "plasma_energy_eV": 4.4, "plasma_energy_by_axis_eV": {"a": 4.9, "c": 3.1}, "root_mean_square_fermi_speed_1e6_m_per_s": 0.66, "states_of_both_spins_at_fermi_level_per_eV_per_atom": 0.23, "electron_phonon_coupling_lambda": 0.17, "transport_electron_phonon_coupling": 0.16, "phonon_energy_below_which_half_of_the_transport_coupling_lies_meV": 22, "phonon_energy_below_which_half_of_the_resistivity_at_77K_lies_meV": 18}, "ground_state": {"method": "r²SCAN", "program": "dft", "energy_above_hull_meV_per_atom": 0, "magnetic_order": "none"}, "notes_on_the_results": {"notes": ["In μΩ cm, the resistivity is 1207 times the transport coupling, λ_tr, over the square of the plasma energy in eV, times 0.90 for how fully 300 K excites the phonons, and times 0.93 for the rest: the current favours the states that scatter least, and the bands change within kT of the Fermi level. The rise with temperature and the value at 77 K are by Ziman's formula, which at 77 K lay 10 to 80% above the full Boltzmann equation in our tests.", "The wire is a square one along a, the best of three directions at right angles, whose walls scatter every electron diffusely. Wires in other directions may differ: in our two tests on cubic metals, they gave up to 7% more in NiAl, and about twice as much in ReO₃.", "The mean free path isn't scaled to the converged plasma energy, and its convergence with the mesh for the Fermi surface wasn't checked. With an eighth of the points on the mesh for the Fermi surface, the resistivity comes out 2% higher, and changes by up to 2% along single directions, and the wire's differs by 7%. The full mesh's density of states is within 3% of the converged one. The phonons' own mesh wasn't refined. The phonons were calculated directly at none of the wavevectors that would double the primitive cell, so an instability there could be missed."]}, "run_times": {"this_property": ["r²SCAN single point, 2 runs (5 atoms): 4 s (128 k-points) and 9 s (1,600 k-points) on 4 vCPUs (AMD EPYC).", "r²SCAN relaxation (5 atoms, 576 k-points, 5 steps): 9 s on 4 vCPUs (AMD EPYC).", "r²SCAN relaxation (5 atoms, 1,600 k-points, 3 steps): 7 s on 16 vCPUs (AMD EPYC).", "r²SCAN DFPT electron–phonon coupling with its ground state, Boltzmann resistivity and Eliashberg equations (5 atoms, 675 k-points, 25-point q-mesh, 12,800-point fine k- and q-mesh): 46 min on 16 vCPUs (AMD EPYC).", "Together these used 12 vCPU-hours."]}}